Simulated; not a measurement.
{"film": "amorphous In–Ga oxide (In:Ga = 3:1)", "defect": "an oxygen vacancy", "method": "Plane-wave PAW DFT in VASP 6.6.1, with the potentials In_d, Ga_d_GW, Zn, O and H, at 450 eV, in a periodic amorphous cell of about 72 metal atoms, made self-consistent at the one k-point (¼, ¼, ¼). Each run begins with a rough one in PBEsol, which in a charged cell gives a BRMIX warning, as it starts from neutral atoms. Every run is a single point at a structure that r²SCAN relaxed in our DFT code, in a cell that a learned potential had quenched. A defect's structure is a minimum from a search about one site. It needn't be the lowest there, nor its charge the stable one. The cell has one defect for about 100 O, and a uniform background cancels any charge. Its O are matched to the perfect film's by the least movement, which also names any vacant site, and a distance from the defect is from the nearest of that site and its H. r²SCAN and LAK are meta-GGAs, and HSE06 is a screened hybrid. A quadrupole coupling, as NMR sees it, is C_Q = eQV_zz/h, where V_zz is the largest principal value in size of the electric field gradient at the nucleus, with the atoms at rest and no spin. η is that tensor's asymmetry, from 0 to 1, and near 1 the sign of C_Q means little. Q is 2.85783 for ²H, −25.58 for ¹⁷O, 772 for ¹¹⁵In, 107 for ⁷¹Ga and 122 for ⁶⁷Zn, in mb (Pyykkö, Mol. Phys. 116, 1328, 2018), the last good to 8%. The cores are frozen, so their polarisation is left out. The atoms described are any H, any hydroxyl's O, the nearest metal to any H on metal and, where electrons are trapped, the nearby metal or pair of metals whose spheres gain most s electrons in r²SCAN. Beside an H, those must also match the metals that hold the electrons in our DFT code. If that leaves no O or no metal, the most changed one is added, which is that within 4 Å whose 1s level the defect moves most, up or down. In, Ga and Zn count as bonded to O within 2.65, 2.35 and 2.5 Å, and to H within 2.45, 2.2 and 2.25, and H to O within 1.3.", "film's_making": "The film is modelled by 8 cubic, periodic and stoichiometric cells of 180 atoms, with no surface and no hydrogen of their own. A learned potential cooled each from a melt, at 10 K/ps from 1,900 to 700 K, at no pressure. r²SCAN relaxed the cells to zero pressure, though a cube keeps a shear stress of about 1 GPa, and aged them: it put a vacancy (neutral, and +2) or a proton at each O, or a hydride beside each metal atom, relaxed, undid that and relaxed again, and kept any form that was over 0.04 eV lower with no O–O or metal–metal bond. A wider search can still find lower ones. A sputtered or ALD film isn't made so, and its structure may differ.", "known_errors": "Against PySCF's r²SCAN with all electrons in 11 small molecules, the gradients at In, Ga and Zn were on average 10 to 12% too small with the usual potentials, and 2 to 4% with semicore ones, which free the next s and p shells. With either they were about 4% too small at O, and 3% too large at H. In four cells of amorphous InGaZnO₄, semicore potentials raised In's by 10%, Ga's by 9% and Zn's by 4%. No value here is corrected for that. In five defects' cells with the usual potentials, a cutoff of 600 eV or four k-points moved an element's in r²SCAN by under 1% on average. No larger cell was tried, and no second code has repeated a film.", "lab_check": "Against seven measured couplings of Zn, Ga and O in crystalline oxides and hydroxides, r²SCAN's median miss was 20%, which misses our bar of 15%, LAK's 20% and HSE06's 18%. r²SCAN's were 20 to 26% too small at three Ga, 43% at the one Zn, and up to 17% too large at three O. With semicore potentials, which we tried afterwards, its median miss was 18%. We found none at In or H, or in a film.", "series": "Quadrupole couplings: oxygen vacancies in amorphous In–Ga oxide (In:Ga = 3:1)", "cell": {"name": "cell 7, site 99", "atoms_with_no_defect": "In54 Ga18 O108", "side_Å": 13.26, "film's_density_g/cm³": 6.51}, "charge": "+2", "metals_about_the_vacant_site_in_the_perfect_film": "In3", "atoms_within_4_Å_of_the_defect_or_described_below,_by_their_numbers_in_this_cell,_xyz_in_Å": "the vacant site: 0.00 0.00 0.00; O 82: 1.77 0.74 -0.49; In 42: 1.85 -1.00 0.55; In 12: 0.18 1.58 -1.65; O 175: -1.67 0.52 -1.57; In 36: -1.93 -1.35 -0.62; O 99: 1.41 -0.29 2.43; O 173: -0.67 -2.14 -2.15; O 150: -1.37 -2.78 0.75; O 100: 1.43 -2.86 -0.33; O 166: 0.84 3.29 -0.44; O 135: -1.47 2.86 1.34; Ga 63: 0.30 -1.54 3.29; O 80: -3.48 -0.84 0.68; O 154: -1.46 -1.19 3.19; O 145: 1.49 0.80 -3.35; Ga 61: 0.22 -3.71 0.84; In 19: 2.97 2.46 -0.03; In 34: -1.18 -0.82 -3.68", "about_this_form": ["A wider search in r²SCAN has since found a lower form at this site and charge.", "The film doesn't go back once this defect is undone, so its changes include a lasting rearrangement."], "nuclei": [{"nucleus": "¹⁷O of atom 175", "is": "the most changed O within 4 Å", "neighbours_(and_how_many_O_each_metal_has)": "In at 2.11 Å (5 O), In at 2.14 Å (5 O), In at 2.25 Å (5 O), In at 2.55 Å (5 O)", "from_the_defect_Å": 2.35, "in_the_perfect_film": "In at 2.10 Å (5 O), In at 2.20 Å (5 O), In at 2.24 Å (5 O), In at 2.36 Å (6 O)", "moved_from_there_Å": 0.34, "in_the_perfect_film_in_r²SCAN": {"C_Q_MHz": -2.76, "η": 0.7}, "C_Q_MHz": {"r²SCAN": 4.27, "LAK": 3.96, "HSE06": 4.5}, "η": {"r²SCAN": 0.61, "LAK": 0.63, "HSE06": 0.6}}, {"nucleus": "¹¹⁵In of atom 42", "is": "the most changed metal within 4 Å", "neighbours": "O at 2.03, 2.04, 2.05 and 2.10 Å; nearest metal Ga at 3.14 Å", "from_the_defect_Å": 2.17, "in_the_perfect_film": "O at 2.05, 2.08, 2.11, 2.12 and 2.24 Å; nearest metal Ga at 3.15 Å", "moved_from_there_Å": 0.38, "in_the_perfect_film_in_r²SCAN": {"C_Q_MHz": -267, "η": 0.58}, "C_Q_MHz": {"r²SCAN": 180, "LAK": 179, "HSE06": 191}, "η": {"r²SCAN": 0.81, "LAK": 0.79, "HSE06": 0.82}}], "other_atoms_within_4_Å": {"columns": "the atom (and its neighbours), its distance from the defect in Å, C_Q in MHz in the perfect film in r²SCAN, the same here in r²SCAN, LAK and HSE06, and η here in r²SCAN", "rows": ["O 82 (In3, was In4) 1.98 2.86 6.46 5.97 6.74 0.13", "In 12 (5 O, was 6 O) 2.29 -244 169 166 178 0.47", "In 36 (5 O) 2.44 -160 288 286 302 0.22", "O 99 (In2Ga) 2.82 6.45 6.39 5.87 6.65 0.31", "O 173 (In4) 3.10 0.99 -0.94 -0.85 -1.03 0.11", "O 150 (In2Ga) 3.19 4.54 4.78 4.44 5.04 0.29", "O 100 (In2Ga, was In2Ga2) 3.22 1.96 4.78 4.58 4.94 0.41", "O 166 (In3Ga) 3.42 2.47 -2.37 -2.22 -2.47 0.67", "O 135 (In2Ga) 3.49 4.57 4.08 3.78 4.20 0.32", "Ga 63 (4 O) 3.64 -11.8 -12.4 -12.4 -12.9 0.97", "O 80 (In3Ga) 3.64 2.74 2.94 2.78 3.03 0.58", "O 154 (In2Ga) 3.70 4.53 4.31 3.90 4.58 0.65", "O 145 (In4) 3.75 2.33 2.62 2.49 2.69 0.83", "Ga 61 (4 O) 3.82 -17.2 -15.2 -15.1 -15.8 0.44", "In 19 (5 O, was 6 O) 3.85 -345 -371 -369 -394 0.42", "In 34 (5 O) 3.95 265 -267 -266 -282 0.77"]}, "run_times": ["r²SCAN ground state, with core levels and field gradients, in VASP, 2 runs (179 to 180 atoms): 654 to 717 s each on 16 vCPUs (Intel Xeon).", "LAK ground state, with core levels and field gradients, in VASP (179 atoms): 1,043 s on 16 vCPUs (AMD EPYC).", "HSE06 ground state, with core levels and field gradients, in VASP (179 atoms): 2,997 s on 16 vCPUs (AMD EPYC)."]}